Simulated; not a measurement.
{"formula": "Ni14RuIr", "space_group": "Amm2", "property": "relaxed structure and formation energy", "method": {"name": "r²SCAN", "program": "dft", "known_error": "On magnetic metals in our tests, it missed measured formation enthalpies by 0.08 eV per atom and volumes by 2% on average. Its competing phases and elements may have used any of our builds. Put on one zero, their energies agreed within 0.13 meV per atom in nine of ten, but about one magnetic run in fifty ended in another state."}, "notes": ["A learned potential took the relaxation's first steps, and DFT finished it. No distortion of lower symmetry was looked for, except any that an order of spins or orbitals brings, so the crystal may be unstable against one.", "The values with spin–orbit coupling rest on a further run, with no atom moved and the spins started along c. All the others leave it out.", "The hull is built from a list of measured and predicted phases of these elements, in the same method. Most of those were relaxed by a learned potential and then loosely by DFT, which in a few left the potential's cell as it was.", "In our tests the cohesive energies of 22 transition metals missed by 0.4 eV per atom on average, and a compound carries its elements' errors in proportion.", "The states at the Fermi level are averaged over about 0.1 eV.", "A label such as Ni1 counts that element's sites, in the structure's order.", "The formation energy is relative to ferromagnetic fcc Ni, hcp Ru and fcc Ir.", "Our list of phases has no other structure of this formula, so none was compared.", "The magnetic orders were compared without spin–orbit coupling, which is strong on Ru, and can change which is lowest.", "r²SCAN can give a metal moments that are too large, or that the real one lacks, and can choose the wrong order."], "structure": {"cell": {"a": 8.167, "b": 5.018, "c": 8.665}, "sites": [["Ni", "2a", 0, 0, 0], ["Ni", "2a", 0, 0, 0.5002], ["Ni", "4c", 0.2458, 0, 0.1661], ["Ni", "4c", 0.2459, 0, 0.6654], ["Ni", "4d", 0, 0.25, 0.2498], ["Ni", "4e", 0.5, 0.2492, 0.0841], ["Ni", "8f", 0.2443, 0.249, 0.4174], ["Ru", "2b", 0.5, 0, 0.3357], ["Ir", "2b", 0.5, 0, 0.8354]], "relaxed_in": "r²SCAN", "before_relaxation": {"source": "a calculated one from the Alexandria database", "space_group": "Amm2", "cell": {"a": 8.238, "b": 5.081, "c": 8.747}, "sites": [["Ni", "2a", 0, 0, 0], ["Ni", "2a", 0, 0, 0.4999], ["Ni", "4c", 0.2459, 0, 0.1671], ["Ni", "4c", 0.2459, 0, 0.6667], ["Ni", "4d", 0, 0.2499, 0.25], ["Ni", "4e", 0.5, 0.2494, 0.0851], ["Ni", "8f", 0.2451, 0.2494, 0.4182], ["Ru", "2b", 0.5, 0, 0.3362], ["Ir", "2b", 0.5, 0, 0.8361]]}}, "values": {"formation_energy_eV_per_atom": 0.051, "energy_above_hull_meV_per_atom": 58, "cohesive_energy_eV_per_atom": 4.86, "band_gap_eV": 0.0, "states_at_fermi_level_per_eV_per_atom": 1.16, "unenhanced_sommerfeld_coefficient_mJ_per_K2_per_mol_of_atoms": 2.73, "density_g_per_cm3": 10.43, "volume_Å3_per_atom": 11.1, "magnetic_order": "ferromagnetic", "kind_of_order_is_decided_in_this_method": true, "net_moment_μB_per_formula_unit": 11.22, "formation_energy_with_spin_orbit_eV_per_atom": 0.049, "band_gap_with_spin_orbit_eV": 0.0, "states_at_fermi_level_with_spin_orbit_per_eV_per_atom": 1.17, "dimensions_of_bonding": 3, "is_polar": true, "nearest_neighbours_Å": {"Ni–Ni": 2.46, "Ni–Ir": 2.49, "Ni–Ru": 2.49}, "neighbours": {"Ni1, Ni2 and Ni5": "12 Ni at 2.46 to 2.51 Å [anticuboctahedron]", "Ni3": "11 Ni at 2.47 to 2.53 Å and 1 Ru at 2.54 Å [cuboctahedron]", "Ni4": "11 Ni at 2.47 to 2.53 Å and 1 Ir at 2.54 Å [cuboctahedron]", "Ni6": "2 Ir at 2.49 and 2.51 Å, 2 Ru at 2.49 and 2.51 Å and 8 Ni at 2.50 to 2.54 Å [anticuboctahedron]", "Ni7": "10 Ni at 2.46 to 2.54 Å, 1 Ru at 2.53 Å and 1 Ir at 2.54 Å [cuboctahedron]", "Ru": "10 Ni at 2.49 to 2.54 Å and 2 Ir at 2.51 Å [anticuboctahedron]", "Ir": "10 Ni (2 at 2.49, 2 at 2.51 and 6 at 2.54 Å) and 2 Ru at 2.51 Å [anticuboctahedron]"}, "lowest_mixture_of_other_formulas": [{"formula": "Ni", "share_of_atoms": 0.844}, {"formula": "Ru2Ir", "space_group": "Cmcm", "share_of_atoms": 0.094, "formation_energy_eV_per_atom": -0.057, "structure_is_from": "Alexandria"}, {"formula": "NiIr", "space_group": "I4_1/amd", "share_of_atoms": 0.062, "formation_energy_eV_per_atom": -0.021, "structure_is_from": "Alexandria"}], "energy_above_that_mixture_meV_per_atom": 58}, "run_times": {"relaxation_and_ground_state": ["The learned potential PET-OMat, first guess at the structure, which DFT may not use (16 atoms): 8 s on 4 vCPUs (AMD EPYC).", "r²SCAN single point, 2 runs (16 atoms): 47 s (256 k-points, light settings) and 51 s (48 k-points, spin-polarised) on 4 vCPUs (Intel Xeon).", "r²SCAN single point, 14 runs (16 atoms): from 15 s (256 k-points, spin-polarised, light settings) to 4.1 min (1,200 k-points, spin-polarised) on 16 vCPUs, summing to 16 min.", "r²SCAN relaxation, 4 runs (16 atoms): from 53 s (240 k-points, 6 steps) to 4.0 min (1,200 k-points, spin-polarised, 4 steps) on 16 vCPUs (Intel Xeon), summing to 7.8 min.", "r²SCAN single point with band energies (16 atoms, 1,200 k-points, bands at 219 k-points, spin-polarised): 3.4 min on 16 vCPUs (Intel Xeon).", "r²SCAN single point with density of states (16 atoms, 108 k-points, 864-point k-mesh for the density of states, spin-polarised): 76 s on 16 vCPUs (Intel Xeon).", "r²SCAN+SOC single point with density of states (16 atoms, 108 k-points, 864-point k-mesh for the density of states): 4.3 min on 16 vCPUs (Intel Xeon).", "Together these used 8.9 vCPU-hours."]}}